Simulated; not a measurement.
{"material": "amorphous SiO₂/largely crystalline HfO₂ with an oxide layer of 50% Na and 50% Tc, at 10.9×10¹⁴ cations/cm²", "family": "thinner and thicker dipole layers between amorphous silica and largely crystalline hafnia", "design": {"dopant": "Na", "codopant": "Tc", "share": 50, "cations": 12}, "added_cations_1e14_per_cm2": {"Na": 5.44, "Tc": 5.44}, "method": "Learned potentials made this structure. NEP89 quenched the two films, and PET-MAD relaxed them, and then, with every mass set to 25 u, melted the middle of the stack at 5000 K, held it at 3200 K for 4.5 ps, cooled it to 1400 K in 9 ps and then to 100 K, and relaxed it. r²SCAN at 500 eV (PAW, Γ point, dipole correction) then relaxed it for up to 12 steps, towards 0.12 eV/Å. Atoms tagged 0 stayed where the potentials put them, and those tagged 2 moved as one body. The undoped stacks' and crystalline oxides' values were calculated beforehand in the DFT code, with the same PAW files. A threshold shift is the vacuum step of a blank, which is the same stack with a layer of HfO₂, less this stack's. In trials with Tc alone, at eight cations a cell, no chain of bonds joined the silica to the hafnia in 8 of 11 cells. The shift of such a cell is that of two separate faces with the oxide between them, and not of a bonded gate stack. The blank's layer has as many cations as this one. What HSE06 adds to the blank is taken from a blank with eight. No cell was tested for whether bonds still join the silica to the hafnia.", "check_against_measurements": "At this dose the method failed its check. With La, Al and Y, mean shifts from the blank were 0.37 V off, where predicting no shift gives 0.29, though the three came out in the measured order. From the stack with no layer, which wasn't the check's zero, they were 0.20 V off. The measured values were interpolated or scaled from other doses, and the other elements and quantities are unchecked at this one. No measured shift was compared for Na. No measured shift was compared for Tc.", "limits": "There is no silicon channel, gate metal or fixed charge, and the layer was put at the interface by hand. The potentials have no explicit long-range electrostatics. PET-MAD's energies favour large dipoles more than r²SCAN's do, so it probably exaggerates differences between layers. The slab's free faces can set its gap. The melt's height is fixed by an assumed volume for each oxide, which the added thickness mostly repeats.", "note": "This is one small glass. Its step scatters from glass to glass by 0.6 to 1.2 V, depending on the layer, so only the mean of many is a prediction. A state's shares are as the DFT code divides it among the atoms, and another division would give other shares.", "zero_of_the_shifts": "The blank only adds HfO₂ to HfO₂, which should shift nothing, yet its vacuum step lies 0.41 ± 0.05 V from that of the stack with no layer, for an unknown cause. So the zero of these shifts is unsure by about that much, and those from the blank were mostly more negative than the measured ones.", "r2SCAN": {"vacuum_step_hafnia_less_silica_eV": -0.59, "slab_gap_eV": 1.029, "highest_filled_state_shares": {"Si": 0.05, "O": 0.94, "Hf": 0.0, "Na": 0.01, "Tc": 0.0}, "lowest_empty_state_shares": {"Si": 0.0, "O": 0.45, "Hf": 0.04, "Na": 0.0, "Tc": 0.51}, "threshold_shift_V": -1.208, "largest_force_left_eV_per_angstrom": 1.63, "dopants": {"Na": {"effective_coordination_number": 4.26, "oxygen_bond_angstrom": 2.394, "share_of_its_oxygens_on_Si": 0.3, "share_of_its_oxygens_on_Hf": 0.3}, "Tc": {"effective_coordination_number": 4.08, "oxygen_bond_angstrom": 1.726, "share_of_its_oxygens_on_Si": 0.04, "share_of_its_oxygens_on_Hf": 0.4}}, "Si_O_Si_bridges": 47, "oxygens_on_one_Si": 3, "O_O_bonds": 0}, "structure_from_the_learned_potentials": {"cell_angstrom": [10.5, 10.5, 33.0], "elements": "Si O Si O O O O Si Si Si O Si Si O O O O O Si O O O Si Si O O Si O O Si Si O Si O O O O O Si O O Si O O O O O Si Si O O O O Si Si O O O O O O Si Si O O O O Si O Si O O O Hf Hf O Hf Hf O Hf Hf O O O O O O O O O Hf Hf Hf O O O O O O O Hf Hf Hf Hf O O O O Hf O O O Hf O O Hf O O O O O Hf O O O O O Hf O O O O Hf O Hf Hf Hf Hf O O O O O Hf O O O O Na O Na O Tc Na O O O O Na O O O O O O Na O O Na O Tc O Tc Tc Tc O Tc O O O", "tags": "111110010000110110011101010101100001001110000101001011000001110010111011222111211211211111222111121211121212111112122212112122121112111112111221111111111111111111111111111111111111", "positions_angstrom": [[6.476, 6.905, 10.014], [8.5, 1.628, 12.426], [0.496, 3.678, 10.703], [3.074, 1.019, 12.446], [7.084, 0.427, 9.946], [4.228, 0.771, 6.355], [3.615, 0.023, 8.709], [0.803, 6.433, 10.361], [8.544, 1.323, 6.471], [1.654, 8.799, 6.975], [7.317, 7.693, 6.452], [6.32, 3.353, 6.507], [7.684, 5.71, 12.649], [6.999, 3.137, 10.511], [10.498, 6.438, 8.896], [6.669, 8.433, 10.429], [0.341, 7.724, 11.206], [3.289, 8.769, 6.806], [4.272, 9.977, 7.324], [7.771, 9.822, 12.278], [0.317, 0.876, 12.614], [3.206, 1.781, 16.396], [1.027, 1.058, 6.186], [5.651, 2.968, 9.617], [3.034, 5.487, 8.372], [4.708, 1.867, 10.347], [7.544, 6.204, 7.095], [2.447, 6.201, 10.603], [8.376, 9.32, 8.335], [4.615, 1.332, 11.927], [8.267, 2.949, 11.51], [3.107, 3.1, 7.481], [0.102, 6.146, 7.316], [7.594, 2.522, 5.922], [7.888, 10.376, 6.055], [9.57, 2.97, 10.515], [9.104, 5.886, 6.788], [1.35, 9.315, 8.517], [1.629, 1.359, 11.844], [9.551, 10.496, 10.485], [0.18, 5.184, 11.175], [2.081, 4.222, 8.016], [1.308, 1.248, 7.792], [0.946, 4.78, 7.009], [2.177, 1.953, 5.408], [1.453, 2.993, 11.816], [8.712, 1.345, 8.115], [6.66, 9.891, 11.129], [7.343, 9.203, 7.055], [6.665, 4.953, 6.514], [5.249, 2.378, 12.921], [1.139, 9.95, 5.928], [5.255, 10.301, 11.813], [3.781, 5.698, 9.75], [8.544, 0.18, 9.239], [5.803, 9.532, 7.447], [6.145, 2.661, 7.985], [0.892, 7.412, 6.667], [7.179, 6.339, 8.674], [8.323, 4.187, 12.574], [1.34, 3.692, 9.335], [9.302, 0.111, 12.156], [2.012, 0.276, 8.903], [4.918, 3.121, 5.67], [7.048, 5.946, 11.154], [10.025, 1.533, 5.826], [1.653, 0.811, 10.332], [10.145, 7.77, 12.678], [4.709, 4.344, 9.962], [3.613, 2.255, 6.181], [4.851, 6.875, 9.867], [9.907, 9.284, 13.06], [2.051, 9.575, 25.743], [9.057, 7.903, 26.873], [0.318, 5.467, 25.265], [8.786, 9.708, 21.53], [9.184, 2.438, 24.539], [0.341, 5.684, 21.358], [9.067, 4.477, 25.771], [5.26, 8.873, 20.048], [1.852, 9.023, 19.948], [7.308, 6.658, 27.001], [1.454, 2.96, 18.613], [7.352, 1.098, 24.497], [5.556, 1.511, 26.448], [7.3, 8.896, 23.494], [10.23, 3.761, 16.636], [3.794, 6.323, 23.35], [2.398, 1.871, 22.62], [5.455, 9.638, 21.949], [3.798, 0.176, 26.28], [7.3, 0.175, 26.292], [5.555, 7.912, 26.867], [5.205, 7.241, 21.221], [3.822, 3.577, 24.238], [1.95, 10.334, 18.119], [10.431, 5.223, 19.099], [3.81, 9.098, 27.583], [7.245, 6.206, 23.246], [9.058, 1.507, 26.463], [9.109, 7.974, 23.2], [7.549, 4.62, 22.014], [3.802, 0.264, 22.651], [3.818, 5.47, 25.263], [0.392, 6.192, 23.297], [2.057, 1.511, 26.445], [5.518, 1.583, 22.774], [2.046, 7.004, 25.067], [7.172, 0.276, 22.606], [3.787, 1.078, 24.522], [9.372, 4.337, 21.727], [3.801, 8.932, 23.689], [2.019, 2.581, 24.649], [5.568, 4.484, 25.76], [2.358, 9.605, 21.794], [0.297, 0.173, 26.29], [5.548, 7.003, 25.061], [3.808, 6.656, 27.004], [1.66, 4.219, 21.115], [0.303, 9.093, 27.592], [3.526, 8.375, 19.274], [5.415, 7.755, 23.129], [7.297, 9.096, 27.592], [7.836, 4.468, 17.774], [2.067, 4.481, 25.762], [0.308, 6.652, 27.01], [7.28, 3.66, 23.905], [7.323, 5.468, 25.263], [0.316, 3.614, 24.167], [4.13, 3.306, 20.471], [6.607, 3.275, 20.845], [5.557, 9.576, 25.731], [8.86, 8.491, 19.807], [0.316, 8.813, 23.471], [9.412, 1.008, 20.562], [2.282, 2.405, 20.746], [5.514, 2.576, 24.651], [2.054, 7.907, 26.872], [1.763, 7.202, 21.209], [8.734, 1.673, 22.433], [0.287, 1.166, 24.514], [9.061, 7.0, 25.065], [9.051, 9.571, 25.746], [2.064, 7.891, 23.155], [0.852, 0.932, 20.428], [0.776, 7.188, 13.759], [1.772, 6.953, 16.401], [7.919, 9.943, 16.606], [10.102, 2.435, 14.275], [9.27, 7.136, 21.35], [5.823, 7.988, 13.725], [0.572, 0.883, 15.935], [2.081, 6.52, 14.801], [5.05, 2.454, 15.098], [5.628, 0.342, 15.403], [6.505, 5.857, 13.672], [5.435, 10.0, 18.089], [5.642, 2.244, 18.442], [5.041, 4.524, 12.584], [9.057, 10.319, 19.048], [5.918, 8.184, 15.97], [5.781, 6.191, 17.822], [3.605, 7.071, 14.316], [6.732, 0.772, 20.507], [7.27, 5.636, 20.167], [3.675, 5.569, 21.105], [2.72, 9.704, 15.512], [8.889, 6.792, 12.857], [10.023, 9.27, 17.083], [4.016, 0.866, 20.479], [6.23, 9.744, 16.555], [6.944, 8.19, 19.363], [7.326, 5.947, 18.439], [10.413, 3.683, 18.314], [5.492, 2.097, 20.092], [8.597, 7.057, 17.944], [2.145, 0.45, 16.495], [0.24, 8.248, 19.159], [2.103, 4.832, 14.691], [9.307, 2.622, 19.153]]}, "structure_after_r2SCAN": {"cell_angstrom": [10.5, 10.5, 33.0], "elements": "Si O Si O O O O Si Si Si O Si Si O O O O O Si O O O Si Si O O Si O O Si Si O Si O O O O O Si O O Si O O O O O Si Si O O O O Si Si O O O O O O Si Si O O O O Si O Si O O O Hf Hf O Hf Hf O Hf Hf O O O O O O O O O Hf Hf Hf O O O O O O O Hf Hf Hf Hf O O O O Hf O O O Hf O O Hf O O O O O Hf O O O O O Hf O O O O Hf O Hf Hf Hf Hf O O O O O Hf O O O O Na O Na O Tc Na O O O O Na O O O O O O Na O O Na O Tc O Tc Tc Tc O Tc O O O", "tags": "111110010000110110011101010101100001001110000101001011000001110010111011222111211211211111222111121211121212111112122212112122121112111112111221111111111111111111111111111111111111", "positions_angstrom": [[6.481, 6.938, 10.009], [8.551, 1.601, 12.372], [0.474, 3.652, 10.676], [3.095, 1.097, 12.445], [7.1, 0.46, 9.95], [4.228, 0.771, 6.355], [3.615, 0.023, 8.709], [0.781, 6.419, 10.364], [8.544, 1.323, 6.471], [1.654, 8.799, 6.975], [7.317, 7.693, 6.452], [6.32, 3.353, 6.507], [7.697, 5.627, 12.643], [6.993, 3.149, 10.481], [10.498, 6.438, 8.896], [6.618, 8.479, 10.395], [0.279, 7.684, 11.224], [3.289, 8.769, 6.806], [4.272, 9.977, 7.324], [7.781, 9.802, 12.249], [0.356, 0.777, 12.62], [4.036, 2.523, 15.928], [1.027, 1.058, 6.186], [5.638, 2.969, 9.602], [3.034, 5.487, 8.372], [4.682, 1.866, 10.291], [7.544, 6.204, 7.095], [2.433, 6.21, 10.609], [8.376, 9.32, 8.335], [4.632, 1.407, 11.903], [8.266, 2.903, 11.452], [3.107, 3.1, 7.481], [0.102, 6.146, 7.316], [7.594, 2.522, 5.922], [7.888, 10.376, 6.055], [9.546, 2.971, 10.432], [9.104, 5.886, 6.788], [1.35, 9.315, 8.517], [1.637, 1.342, 11.847], [9.566, 10.466, 10.472], [0.175, 5.155, 11.162], [2.081, 4.222, 8.016], [1.308, 1.248, 7.792], [0.946, 4.78, 7.009], [2.177, 1.953, 5.408], [1.348, 2.963, 11.846], [8.712, 1.345, 8.115], [6.65, 9.924, 11.122], [7.343, 9.203, 7.055], [6.665, 4.953, 6.514], [5.314, 2.511, 12.785], [1.139, 9.95, 5.928], [5.279, 10.382, 11.824], [3.769, 5.701, 9.751], [8.544, 0.18, 9.239], [5.803, 9.532, 7.447], [6.145, 2.661, 7.985], [0.892, 7.412, 6.667], [7.179, 6.339, 8.674], [8.355, 4.13, 12.531], [1.376, 3.682, 9.35], [9.323, 0.061, 12.148], [2.012, 0.276, 8.903], [4.918, 3.121, 5.67], [7.083, 6.025, 11.186], [10.025, 1.533, 5.826], [1.665, 0.822, 10.331], [10.134, 7.715, 12.718], [4.703, 4.352, 9.967], [3.613, 2.255, 6.181], [4.853, 6.861, 9.88], [9.874, 9.225, 13.11], [3.003, 10.276, 24.949], [10.009, 8.605, 26.08], [1.27, 6.168, 24.471], [9.678, 10.407, 20.706], [10.14, 3.149, 23.706], [1.204, 6.314, 20.625], [10.018, 5.178, 24.977], [6.338, 9.185, 19.255], [2.946, 9.386, 19.121], [8.259, 7.36, 26.208], [2.358, 3.694, 17.84], [8.264, 1.862, 23.714], [6.507, 2.212, 25.654], [8.221, 9.675, 22.754], [11.244, 4.488, 15.77], [4.757, 7.041, 22.554], [3.361, 2.544, 21.82], [6.428, 10.275, 20.986], [4.75, 0.877, 25.487], [8.251, 0.876, 25.498], [6.506, 8.613, 26.073], [6.496, 7.645, 20.534], [4.775, 4.282, 23.435], [3.123, 11.08, 17.752], [11.362, 5.925, 18.283], [4.761, 9.799, 26.79], [8.271, 7.05, 22.536], [10.009, 2.208, 25.67], [10.025, 8.716, 22.43], [8.4, 5.63, 21.103], [4.755, 0.96, 21.815], [4.77, 6.171, 24.47], [1.335, 6.894, 22.518], [3.008, 2.212, 25.652], [6.438, 2.233, 21.982], [2.998, 7.706, 24.273], [8.108, 1.021, 21.834], [4.724, 1.751, 23.713], [10.187, 5.047, 20.944], [4.756, 9.642, 22.834], [2.972, 3.269, 23.857], [6.52, 5.185, 24.967], [3.361, 10.28, 20.834], [1.248, 0.874, 25.497], [6.5, 7.705, 24.267], [4.759, 7.358, 26.21], [2.546, 4.898, 20.38], [1.255, 9.794, 26.798], [4.621, 8.653, 18.479], [6.398, 8.458, 22.382], [8.249, 9.798, 26.798], [8.797, 5.222, 16.534], [3.018, 5.182, 24.968], [1.26, 7.354, 26.216], [8.17, 4.473, 23.025], [8.274, 6.169, 24.469], [1.276, 4.324, 23.35], [4.952, 4.129, 19.466], [7.241, 4.257, 20.278], [6.508, 10.278, 24.938], [9.909, 9.212, 18.999], [1.274, 9.521, 22.648], [10.196, 1.784, 19.722], [3.168, 3.116, 19.969], [6.482, 3.297, 23.857], [3.005, 8.608, 26.078], [2.714, 7.794, 20.46], [9.708, 2.332, 21.706], [1.238, 1.88, 23.724], [10.012, 7.702, 24.272], [10.003, 10.272, 24.952], [3.001, 8.58, 22.374], [1.595, 1.944, 19.698], [0.874, 7.23, 13.768], [2.831, 6.713, 15.776], [8.779, 10.698, 15.858], [10.266, 2.658, 14.083], [10.171, 7.816, 20.587], [5.991, 7.972, 13.624], [1.476, 1.373, 15.591], [2.503, 6.559, 14.146], [5.976, 3.559, 14.702], [6.509, 1.426, 15.15], [6.484, 5.654, 13.648], [6.46, 10.711, 17.639], [6.672, 3.098, 17.755], [4.824, 4.61, 12.426], [10.008, 11.034, 18.242], [6.562, 9.17, 15.284], [6.818, 6.999, 16.857], [3.752, 7.406, 13.351], [7.789, 1.808, 19.781], [8.517, 6.197, 19.026], [4.612, 6.236, 20.365], [3.75, 10.357, 15.154], [8.909, 6.697, 12.961], [10.825, 9.731, 16.05], [5.01, 1.718, 19.714], [7.096, 10.598, 16.012], [8.057, 8.722, 18.493], [8.402, 6.664, 17.336], [11.347, 4.404, 17.463], [6.381, 2.953, 19.39], [9.626, 7.81, 16.828], [3.101, 1.112, 16.077], [1.234, 8.877, 18.276], [2.666, 4.922, 13.672], [10.165, 3.386, 18.228]]}, "run_times": ["melt and quench of 2 cells with the learned potential PET-MAD, 64 runs (180 atoms): 3,535 to 6,091 s each on 4 vCPUs (AMD EPYC).", "r²SCAN relaxation, 128 runs (180 atoms): 208 to 1,401 s each on 16 vCPUs (AMD EPYC, Intel Xeon).", "HSE06 single point (180 atoms): 2,008 s on 16 vCPUs (AMD EPYC)."]}